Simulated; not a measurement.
{"formula": "Bi14O16(SeO4)5", "space_group": "C2", "property": "point defect", "of": {"defect": "interstitial O"}, "method": {"name": "DD-RSH-CAM supercell at one k-point, with the atoms held where r²SCAN left them after a search in PBEsol, and corrected for its size", "program": "VASP 6.6.1, with our DFT code for the band gap and the permittivities, and pydefect 0.10.1 for the correction", "known_error": "This sort of defect wasn't checked systematically, but donors' levels deeper than 0.1 eV were 0.4 eV from measured ones on average, and anion vacancies' 0.2 eV."}, "notes": ["Charges from +2 to −2 were calculated, in a supercell of 110 atoms whose images lie 10.1 Å apart. There, at one mean-value k-point, away from Γ, VASP relaxed 19 defect structures with PBEsol, and then, with r²SCAN, the best at each charge that the defect held. A relaxation stops, often at its first step in the second functional, once it is predicted to gain under 4 meV more in the first or 8 meV in the second, and that gain is counted. One that runs out of steps may have up to 50 meV left. The size correction (after Kumagai and Oba) uses a static permittivity of 22 to 47 by axis.", "VASP then ran DD-RSH-CAM on six of the defect's structures and on the perfect cell, with the atoms held. Those are the states that were stable in r²SCAN or might become so, and the hybrid hasn't tested any other charge. The valence-band top is the perfect cell's highest level, moved by r²SCAN's step from its k-point to the true top, and the gap of 4.7 eV is DD-RSH-CAM's by our DFT code. These values leave out spin–orbit coupling, which narrows the ground state's gap by 0.38 eV. DD-RSH-CAM's share of exact exchange falls from 100% at short range to 20% at long range, which is the inverse of the crystal's electronic permittivity, and is half way between at 0.4 Å.", "Each charge's spin was chosen at a k-point that splits degenerate levels, and in PBEsol unless another came close there, so a higher one may be the true one. Only its likeliest places were calculated, so a lower one may have been missed. Only the nearest neighbours are listed, so longer bonds may be left out.", "In our tests on nine oxides of Zn, Cd or main-group metals, DD-RSH-CAM's gap was always wider than the measured one, by 0.7 eV on average. So this gap may be too wide, and levels may lie nearer one edge or both than is given.", "The remaining notes are on the crystal's structure and ground state.", "With spin–orbit coupling a gap in r²SCAN is usually too narrow, so it needn't be nearer the real one than the gap without."], "caution": "Some of these results are doubtful; see the notes after them.", "values": {"host_band_gap_eV": 4.74, "stable_charges": null, "transition_levels": [{"charges": "+2/+1", "above_valence_band_eV": null, "below_conduction_band_eV": null}, {"charges": "+1/0", "above_valence_band_eV": 1.79, "below_conduction_band_eV": 2.95}, {"charges": "0/-2", "above_valence_band_eV": 2.29, "below_conduction_band_eV": 2.45}]}, "structure": {"cell": {"a": 35.095, "b": 5.72, "c": 8.316, "beta": 101.44}, "sites": [["Bi", "4c", 0.0262, 0.0028, 0.3217], ["Bi", "4c", 0.0513, 0.499, 0.6129], ["Bi", "4c", 0.1021, 0.4945, 0.2621], ["Bi", "4c", 0.1314, 0.9895, 0.5538], ["Bi", "4c", 0.1788, 0.0031, 0.2172], ["Bi", "4c", 0.2107, 0.5707, 0.5323], ["Bi", "4c", 0.2441, 0, 0.8178], ["Se", "2a", 0, 0.4949, 0], ["Se", "4c", 0.0796, 0.0038, 0.938], ["Se", "4c", 0.1682, 0.5238, 0.893], ["O", "2b", 0, 0.2317, 0.5], ["O", "2b", 0, 0.7249, 0.5], ["O", "4c", 0.0132, 0.3366, 0.8538], ["O", "4c", 0.0356, 0.6575, 0.1016], ["O", "4c", 0.0443, 0.8658, 0.8116], ["O", "4c", 0.0669, 0.1319, 0.0991], ["O", "4c", 0.0732, 0.2731, 0.4307], ["O", "4c", 0.0778, 0.7592, 0.4444], ["O", "4c", 0.0967, 0.1939, 0.823], ["O", "4c", 0.1139, 0.8183, 0.0203], ["O", "4c", 0.1344, 0.5819, 0.7304], ["O", "4c", 0.1479, 0.2227, 0.3695], ["O", "4c", 0.1519, 0.7395, 0.3828], ["O", "4c", 0.1575, 0.4089, 0.0602], ["O", "4c", 0.1938, 0.7643, 0.9525], ["O", "4c", 0.1997, 0.9244, 0.6181], ["O", "4c", 0.1992, 0.3426, 0.8296], ["O", "4c", 0.2295, 0.7376, 0.3308], ["O", "4c", 0.232, 0.2197, 0.3066]], "relaxed_in": "r²SCAN", "starting_structure": "a guess, made by putting other elements into another crystal's structure, and relaxing or resizing it with learned potentials"}, "ground_state": {"method": "r²SCAN", "program": "our DFT code", "energy_above_hull_meV_per_atom": 0, "magnetic_order": "none"}, "notes_on_the_results": {"notes": ["The study in r²SCAN has these doubts. At a charge of +2, but for the move of the valence-band top to HSE06's, holes are bound hardly more deeply than in the perfect crystal, if at all, and may lie on the host. So that charge isn't counted. Whether a charge more positive than +1 is stable isn't known, since that turns on an energy that this method can't give. The hybrid ran only on its structures, so a level beside a charge of +2 isn't settled here either.", "As the Fermi level rises through the gap, the defect's charge seems to go from +2 to +1, then 0, then −2. (+2/+1) isn't settled, and came out 0.31 eV above the valence-band top and 4.43 eV below the conduction-band bottom. (+1/0) lies 1.79 eV above the valence-band top and 2.95 eV below the conduction-band bottom. (0/−2) lies 2.29 eV above the valence-band top and 2.45 eV below the conduction-band bottom. It takes more than one electron at once (negative U), and there the charge −1 lies 0.43 eV higher.", "Counting from the valence-band top, the study from r²SCAN's energies, in HSE06's gap of 3.9 eV, has (+2/+1) at 0.37 eV; (+1/0) at 0.98 eV; (0/−2) at 1.52 eV. That puts (+2/+1) 3.49 eV, (+1/0) 2.88 eV and (0/−2) 2.34 eV below HSE06's conduction-band bottom. Not all of that study's levels are settled.", "At a charge of −2, it has 3 Bi at 2.22 to 2.27 Å and 1 O at 2.60 Å, and one O atom has moved 0.9 Å away from it. At a charge of 0, it has 1 O at 1.50 Å, and one O atom has moved 0.7 Å off its site. At a charge of +1, with one unpaired electron and 92% of the atoms' spin on two O, it has 1 O at 1.35 Å. At a charge of +2, it has 1 O at 1.40 Å, and 3 O atoms have moved 0.6 to 0.7 Å off their sites.", "At a charge of +1, DD-RSH-CAM leaves a force of 2.3 eV/Å, net of any in the perfect cell, on an atom, so that state might gain up to some tenths of an eV by relaxing.", "At a charge of 0 at least one starting structure didn't settle, or rearranged the whole cell, and is left out.", "The remaining notes are on the crystal's structure and ground state.", "The ground state's band edges weren't searched for again with spin–orbit coupling, so its gap with that may be too wide.", "Without spin–orbit coupling, a wide gap in r²SCAN of an oxide of Bi is typically within about 10% of the measured edge of absorption."]}, "run_times": {"this_property": ["Our DFT code, r²SCAN DFPT permittivity and Born charges with their ground state (55 atoms, 15 k-points, further k-points of its own for the field's response): 1.9 min on 16 vCPUs (AMD EPYC).", "Our DFT code, RPA@r²SCAN dielectric matrix at one q-point with its ground state (55 atoms, 3 k-points, 3,413 empty bands, 100 eV screening cutoff): 12 min on 16 vCPUs (AMD EPYC).", "Our DFT code, DD-RSH-CAM single point (55 atoms, 15 k-points): 7.7 min on 32 vCPUs (AMD EPYC).", "Our DFT code, DD-RSH-CAM's screened stand-in single point with band energies (55 atoms, 15 k-points, bands at 3 k-points): 10 min on 32 vCPUs (AMD EPYC).", "Our DFT code, r²SCAN single point (55 atoms, 60 k-points): 39 s on 16 vCPUs (AMD EPYC).", "Our DFT code, HSE06 single point with band energies (55 atoms, 15 k-points, bands at 3 k-points): 7.6 min on 32 vCPUs (AMD EPYC).", "Our DFT code, r²SCAN single point with band energies (55 atoms, 25 k-points, bands at 4 k-points): 28 s on 16 vCPUs (AMD EPYC).", "Our DFT code, r²SCAN DFPT Γ-point phonons, permittivity and Born charges with their ground state (55 atoms, 15 k-points, further k-points of its own for the field's response): 10 min on 16 vCPUs (AMD EPYC).", "Our DFT code, r²SCAN DFPT Γ-point phonons with their ground state (55 atoms, 60 k-points): 51 min on 16 vCPUs (AMD EPYC).", "pydefect, finite-size charge corrections, 28 runs: 2 to 13 s each on 4 vCPUs, summing to 1.8 min.", "Its runs, timed or not, include those on the perfect crystal, and the semilocal search for the defect's structures."]}}